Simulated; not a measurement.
{"formula": "Sc5Ge2", "space_group": "C2/c", "property": "orbital make-up of the electronic states", "method": {"name": "r²SCAN, with Löwdin's projections of the states", "program": "our DFT code", "known_error": "In our tests on 61 crystals, our DFT code and VASP agreed within 0.05 eV on a centre and 1 point on a share nine times in ten, but another choice of orbitals often changes a share by 10 to 60% of itself, and typically moves a centre by 0.1 eV, or by 0.3 for an early metal's d and 0.7 for a metal's p."}, "notes": ["Our DFT code projects the states on free atoms' orbitals, made orthogonal by Löwdin's method, and our own script averages over energy, so counts and shares are approximate.", "A shell's centre is the mean energy of the middle 80% of its filled states, over all its element's atoms, and its marks are the means around their 10% and 90% points. Its count includes its share of the bonds, so a formally empty shell has one too.", "Energies are from the Fermi level, and states are counted down to −17 eV. A shell may have gaps between its marks, so its centre is a mean and needn't be a level. Weight in a distant band can pull a mark far out, and the centre too.", "Densities of states are of both spins, and are converged to about 5%, except beside narrow peaks and in dips. Those at the Fermi level are averaged over about 0.1 eV, so beside a steep edge they take in its tail.", "The rest of the states lies in shells that aren't named, such as most elements' outer s, or in no orbital, as between the atoms. Most metals' empty p shells aren't projected on, so their neighbours' counts and shares take in part of that weight.", "The d shell of Sc is wide enough to take in part of the neighbours' states, so its weight in the filled states and at the Fermi level can be too high."], "caution": "The crystal's structure or ground state is in some doubt; see the notes after the results.", "structure": {"cell": {"a": 14.504, "b": 5.775, "c": 7.338, "beta": 97.35}, "sites": [["Sc", "4e", 0, 0.1289, 0.25], ["Sc", "8f", 0.0932, 0.3725, 0.9226], ["Sc", "8f", 0.2238, 0.0782, 0.3211], ["Ge", "8f", 0.1041, 0.1845, 0.582]], "relaxed_in": "r²SCAN", "starting_structure": "a calculated one from the Alexandria database"}, "values": {"filled_shells": {"Sc 3d": {"electrons_per_atom": 1.8, "centre_eV": -1.35, "lower_mark_eV": -4.4, "upper_mark_eV": -0.2}, "Ge 4s": {"electrons_per_atom": 1.4, "centre_eV": -8.81, "lower_mark_eV": -9.4, "upper_mark_eV": -7.0}, "Ge 4p": {"electrons_per_atom": 3.5, "centre_eV": -2.6, "lower_mark_eV": -4.0, "upper_mark_eV": -1.5}}, "states_at_the_fermi_level_per_eV_per_atom": 0.58, "mean_states_per_eV_per_atom_in_ranges_from_the_fermi_level": {"−1.5 to 0 eV": 0.67, "−0.3 to 0 eV": 0.69, "0 to 0.3 eV": 0.8, "0 to 1.5 eV": 1.04}, "shares_at_the_fermi_level_percent": {"Sc 3d": 87, "Ge 4p": 4, "the rest": 9}, "states_at_the_fermi_level_per_eV_per_atom_of_its_element": {"Sc 3d": 0.71, "Ge 4s": 0.005, "Ge 4p": 0.081}}, "ground_state": {"method": "r²SCAN", "program": "our DFT code", "energy_above_hull_meV_per_atom": 59, "magnetic_order": "antiferromagnetic", "kind_of_order_is_decided_in_this_method": false}, "notes_on_the_results": {"notes": ["Within 1.5 eV of the Fermi level the density of states, per eV and atom and averaged over about 0.1 eV, is highest (1.20) at +0.60 eV. Within 1.5 eV of the Fermi level it is lowest (0.036) at −1.40 eV.", "The remaining notes are on the crystal's structure and ground state.", "The magnetic order is undecided, since the lowest states are too close to rank with confidence. DFT often gives a metal weak moments that the real one lacks, so this one's may not be real.", "In its magnetic order, a distortion strains the crystal by up to 0.6% and shifts atoms by up to 0.05 Å, which is averaged out in the structure that is given."]}, "run_times": {"this_property": ["Our DFT code, r²SCAN single point with density of states, 2 runs (28 atoms, 100 k-points, 576-point k-mesh for the density of states, spin-polarised): 8.6 to 17 min each on 16 vCPUs (AMD EPYC)."]}}